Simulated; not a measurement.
{"formula": "Li2CrTiO4", "space_group": "Pnma", "property": "refractive index and optical absorption", "method": {"name": "r²SCAN+U by independent particles, moved to HSE06's gap, without excitons, local fields, phonons or spin–orbit coupling", "program": "dft", "known_error": "We have no test on magnets, and in our tests on 54 other crystals with direct gaps over 1.2 eV, it missed the refractive index measured below the gap by 3% on average."}, "notes": ["In a magnet one shift for all transitions is crude, and those within an ion's own shell, which colour many such crystals, are missing.", "HSE06 can hold up moments and open a false gap in a compound that is really a metal, as many with one d electron or a mixed valence are.", "The onsets share the error of HSE06's gap. In our tests on 44 magnetic insulators of 3d metals, HSE06 missed the measured gap, mostly an edge of absorption, by 0.7 eV on average, and was usually too wide.", "The remaining notes are on the crystal's structure and ground state.", "In our tests on oxides, the gap in r²SCAN with a U missed measured ones by 0.5 eV on average, and was about as often too wide as too narrow.", "r²SCAN+U can choose the wrong magnetic order, or give one to a crystal that really has none.", "With a U, an order of the d orbitals can distort a crystal far more than it really does."], "caution": "Some of these results are doubtful; see the notes after them.", "structure": {"cell": {"a": 5.882, "b": 5.93, "c": 8.338}, "sites": [["Li", "4a", 0, 0, 0], ["Li", "4c", 0.2469, 0.25, 0.2436], ["Cr", "4c", 0.2515, 0.25, 0.7549], ["Ti", "4b", 0, 0, 0.5], ["O", "4c", 0.231, 0.25, 0.5103], ["O", "4c", 0.2561, 0.25, 0.9928], ["O", "8d", 0.0016, 0.0194, 0.7472]], "relaxed_in": "r²SCAN+U (U = 1 eV on Cr and 1.4 eV on Ti)", "starting_structure": "a calculated one from the Materials Project"}, "values": {"refractive_index_at_long_wavelengths": 2.16, "electronic_permittivity": 4.66, "refractive_index_at_589_nm": 2.47, "refractive_index_at_589_nm_by_polarisation": {"along a": 2.24, "along b": 2.76, "along c": 2.38}, "birefringence_at_long_wavelengths": 0.133, "birefringence_at_589_nm": 0.512, "abbe_number": null, "onset_of_direct_absorption_at_1_per_μm_eV": 2.17, "onset_above_band_gap_eV": 0.36, "onset_of_direct_absorption_at_10_per_μm_eV": 2.37, "direct_absorption_at_589_nm_per_μm": 0.057, "efficiency_of_an_ideal_solar_cell_0.5_μm_thick_by_direct_absorption_percent": 15.5}, "ground_state": {"method": "r²SCAN+U", "program": "dft", "energy_above_hull_meV_per_atom": 37, "magnetic_order": "ferrimagnetic"}, "notes_on_the_results": {"notes": ["Every transition is moved up by 0.83 eV, which makes the least direct gap 1.87 eV, as in HSE06. The band gap in HSE06 is 1.82 eV, and without phonons nothing is absorbed between the two.", "The transition across r²SCAN+U's least direct gap, at Γ, is forbidden or nearly so: its Kane energy 2|p|²/m is under 0.01 eV. No transition at that point up to 3.0 eV higher has a mean Kane energy of 1 eV.", "The polarisations' onsets lie close together: their spread, from where one reaches 1 per μm to where all do, is 0.08 eV.", "Up to 9 eV, the mean ε₂, smoothed by 0.1 eV, has peaks of 3.2 at 2.6 eV, 1.5 at 3.7 eV, 1.1 at 5.0 eV and 6.1 at 7.7 eV.", "Light of 589 nm lies above the direct gap, so the index there is the real part of a complex one, which we haven't tested and which can change fast with the wavelength. The mean index rises by 0.0405 from 656 to 486 nm, for an Abbe number of 36.4, which doesn't count, since the crystal absorbs at or near those wavelengths.", "Sunlight (AM1.5G) offers 19.2 mA/cm² above the band gap of 1.82 eV, of which a film 500 nm thick on a mirror, with no reflection at its front, absorbs 11.2 by direct transitions. With only the radiative loss of a perfect absorber with that gap, a film's efficiency would be 15.5%.", "The remaining notes are on the crystal's structure and ground state.", "The crystal's relaxation began in space group Imma with 16 atoms in the primitive cell, and didn't keep that symmetry.", "The lowest calculated mixture of competing phases rests on the fitted energy of Cr, with which that metal's compounds are usually off by 0.1 eV for each of its atoms, and seldom by over 0.3. Alloys and other metal-rich compounds of Cr are left out in r²SCAN+U, and one of them might lower the mixture.", "In rougher runs, whose k-points may differ, another magnetic order lies only 1.9 meV per Cr or Ti atom above the one that is given, and has a gap in r²SCAN+U that is about 0.5 eV wider."]}, "run_times": {"this_property": ["HSE06 single point with band energies (32 atoms, 24 k-points, bands at 4 k-points, spin-polarised): 1.9 min on 16 vCPUs (Intel Xeon).", "r²SCAN+U single point with independent-particle optics (32 atoms, 150 k-points, 75-point k-mesh for the optics, 230 bands, k·p interpolation between the k-points, spin-polarised): 3.2 min on 16 vCPUs (Intel Xeon).", "r²SCAN+U single point with independent-particle optics (32 atoms, 150 k-points, 1 k-point for the optics, 79 empty bands, spin-polarised): 1.9 min on 16 vCPUs (Intel Xeon).", "Together these used 1.9 vCPU-hours."]}}